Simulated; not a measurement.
{"formula": "NaMoSbO5", "space_group": "P2_1/c", "property": "surface energy and band edges", "of": {"face": "(1 2 0)", "termination": "O, with O at 1.36 Å, Mo at 1.58 Å, Na at 1.67 Å, O at 1.83 Å, O at 1.94 Å and SbO at 2.32 Å beneath it as cut"}, "method": {"name": "r²SCAN on a slab, with HSE06 for the band edges that are marked so", "program": "dft", "known_error": "In our tests on ten faces, ionisation energies were on average 0.4 eV off in HSE06 and 0.8 in r²SCAN, and up to 1.1 and 1.7 too low (MgO), and seven faces' affinities 0.3 and 0.4 eV off on average, and up to 0.9 and 1.2; the surface energy is untested."}, "notes": ["The band edges are the crystal's own, and leave out the face's states in the gap.", "The cut isn't flat, but goes round some atoms.", "The cut breaks 5.3 Na–O (2.38 to 2.42 Å) and 3.6 Sb–O (2.15 to 2.28 Å) bonds per nm², for the two new faces together.", "The slab is bare and stoichiometric. A learned potential (PET-OMat) chose its cut and starting positions, from which r²SCAN relaxed it, with its middle held. A reconstruction may have been missed.", "The values leave out spin–orbit coupling.", "The remaining notes are on the crystal's structure and ground state.", "In a wide-gap oxide of Ti, V, Nb, Ta, Mo or W, the gap in r²SCAN is typically 0 to 15% below the measured edge of absorption, by our tests."], "structure": {"cell": {"a": 8.567, "b": 10.89, "c": 5.636, "beta": 102.42}, "sites": [["Na", "4e", 0.0854, 0.1401, 0.0307], ["Mo", "4e", 0.2002, 0.5926, 0.0597], ["Sb", "4e", 0.4513, 0.1609, 0.8275], ["O", "4e", 0.0634, 0.6846, 0.1646], ["O", "4e", 0.1243, 0.5455, 0.7625], ["O", "4e", 0.2452, 0.0425, 0.7512], ["O", "4e", 0.3374, 0.2368, 0.0587], ["O", "4e", 0.3852, 0.6726, 0.0748]], "relaxed_in": "r²SCAN", "starting_structure": "a measured one from the Crystallography Open Database", "slab": {"atoms": 160, "thickness_A": 22.8, "surface_cell": {"a": 5.64, "b": 20.06, "gamma": 84.4}}}, "values": {"surface_energy_J_per_m2": 0.36, "ionisation_energy_eV": 7.29, "electron_affinity_eV": 3.7, "ionisation_energy_hse06_eV": 7.76, "electron_affinity_hse06_eV": 3.39, "gap_at_face_eV": 2.91, "filled_surface_states_above_valence_top_eV": 0.37, "empty_surface_states_below_conduction_bottom_eV": 0.31, "tensile_surface_stress_averaged_over_directions_N_per_m": 0.0, "outer_atoms_move_out_from_slab_middle_A": {"O": -0.27}}, "ground_state": {"method": "r²SCAN", "program": "dft", "energy_above_hull_meV_per_atom": 0, "magnetic_order": "none"}, "run_times": {"this_property": ["The learned potential PET-OMat, first guess at the structure, which DFT may not use (32 atoms): 15 s on 4 vCPUs (Intel Xeon).", "The learned potential PET-OMat, screening and relaxations of candidate slabs, 4 runs: from 3.5 min (at most 128 atoms, 1 face) to 17 min (at most 128 atoms, 15 faces) on 16 vCPUs (Intel Xeon), summing to 29 min.", "r²SCAN relaxation in a fixed cell, 10 runs (cell with vacuum): from 38 s (64 atoms, 6 k-points, 10 steps) to 4.0 min (96 atoms, 6 k-points, 9 steps) on 16 vCPUs (Intel Xeon), summing to 17 min.", "r²SCAN single point, 16 runs: from 12 s (32 atoms, 32 k-points) to 2.5 min (160 atoms, 4 k-points, cell with vacuum) on 16 vCPUs (Intel Xeon), summing to 13 min.", "r²SCAN single point, 2 runs (32 atoms, 24 k-points): 42 to 44 s each on 4 vCPUs (Intel Xeon).", "r²SCAN single point with band energies, 5 runs (cell with vacuum): from 94 s (96 atoms, 8 k-points, bands at 18 k-points) to 4.6 min (160 atoms, 4 k-points, bands at 14 k-points) on 16 vCPUs (Intel Xeon), summing to 13 min.", "r²SCAN single point with band energies, 2 runs (32 atoms, 12 k-points, bands at 1 k-point): 32 to 34 s each on 4 vCPUs (Intel Xeon).", "HSE06 single point with band energies (32 atoms, 12 k-points, bands at 3 k-points): 45 s on 16 vCPUs (Intel Xeon).", "HSE06 single point, 5 runs (cell with vacuum): from 84 s (64 atoms, 3 k-points) to 5.8 min (96 atoms, 3 k-points) on 16 vCPUs (Intel Xeon), summing to 19 min.", "Together these used 25 vCPU-hours.", "These runs were for 5 cuts of its faces together."]}}